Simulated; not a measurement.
{"formula": "Cd4SeS3", "space_group": "R3m", "property": "band gap", "method": {"name": "HSE06, without phonons or spin–orbit coupling, but for the values that name the coupling", "program": "dft", "known_error": "In our tests on 150 semiconductors to which it gave 1 to 4 eV, HSE06 missed the measured gap by 0.3 eV on average, and was up to about 1 eV too narrow in ionic ones."}, "notes": ["In our tests on 16 gaps under 4 eV, HSE06 with the coupling was 0.2 eV narrower than measured on average, and it can be 1 eV narrower in an ionic crystal."], "caution": "The crystal's structure or ground state is in some doubt; see the notes after the results.", "structure": {"cell": {"a": 4.179, "c": 40.997}, "sites": [["Cd", "3a", 0, 0, 0], ["Cd", "3a", 0, 0, 0.2447], ["Cd", "3a", 0, 0, 0.4964], ["Cd", "3a", 0, 0, 0.7481], ["Se", "3a", 0, 0, 0.3091], ["S", "3a", 0, 0, 0.0617], ["S", "3a", 0, 0, 0.5582], ["S", "3a", 0, 0, 0.8099]], "relaxed_in": "r²SCAN+rVV10", "starting_structure": "a calculated one from the Alexandria database"}, "values": {"band_gap_eV": 1.71, "gap_type": "direct", "valence_top_at": "Γ", "conduction_bottom_at": "Γ", "least_direct_gap_eV": 1.71, "band_gap_with_spin_orbit_eV": 1.61}, "ground_state": {"method": "r²SCAN+rVV10", "program": "dft", "energy_above_hull_meV_per_atom": 7, "band_gap_eV": 1.16, "magnetic_order": "none"}, "notes_on_the_results": {"notes": ["The gap with spin–orbit coupling is HSE06's, less the 0.10 eV that the coupling takes from the gap in r²SCAN on this structure.", "The remaining notes are on the crystal's structure and ground state.", "Another structure of this formula, one from Alexandria in space group Pmn2_1, lies 5 meV per atom below the crystal."]}, "run_times": {"this_property": ["HSE06 single point (8 atoms, 100 k-points): 57 s on 16 vCPUs (AMD EPYC).", "r²SCAN single point, 2 runs (8 atoms): 8 s (64 k-points) and 12 s (196 k-points) on 4 vCPUs (Intel Xeon).", "r²SCAN single point with band energies, 2 runs (8 atoms, 64 k-points): 9 s (bands at 7 k-points) and 30 s (bands at 41 k-points) on 4 vCPUs (Intel Xeon).", "r²SCAN+SOC single point with band energies (8 atoms, 64 k-points, with a search for the band edges): 2.0 min on 16 vCPUs (AMD EPYC).", "Together these used 52 vCPU-minutes.", "Of these, the runs added for a study of the band edges with spin–orbit coupling used 37 vCPU-minutes."]}}